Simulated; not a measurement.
{"formula": "CrRuRh2", "space_group": "I4/mmm", "property": "Bader charges", "method": {"name": "r²SCAN, with Bader's analysis of the density", "program": "our DFT code", "known_error": "In our tests on over 100 crystals, our DFT code's and VASP's mean charges of an element differed by 0.01 e in the median, and by about 0.3 e at most, in perchlorates, where our DFT code's match a calculation with all the electrons."}, "notes": ["A Bader charge is not an oxidation state: in a salt it's usually smaller, and in an alloy it also counts how the atoms share the space.", "Our own script averages the atoms' charges, and gives any maximum of the density on a bond between two like atoms of a non-metal or metalloid to those atoms.", "Electrons between the atoms, as in an electride, count as an atom's unless the density has a maximum there.", "The remaining notes are on the crystal's structure and ground state.", "r²SCAN puts the magnetic metals Cr, Fe and Co too low in energy beside many of their compounds, so one that has been made can seem unstable, most of all where that element is among its competing phases.", "r²SCAN can give a metal moments that are too large, or that the real one lacks, and can choose the wrong order."], "caution": "The crystal's structure or ground state is in some doubt; see the notes after the results.", "values": {"mean_charges_e": {"Cr": 0.96, "Ru": -0.09, "Rh": -0.43}, "mean_basin_volumes_Å3": {"Cr": 9.7, "Ru": 14.7, "Rh": 15.0}}, "structure": {"cell": {"a": 3.782, "c": 7.594}, "sites": [["Cr", "2a", 0, 0, 0], ["Ru", "2b", 0, 0, 0.5], ["Rh", "4d", 0, 0.5, 0.25]], "relaxed_in": "r²SCAN", "starting_structure": "a calculated one from the Alexandria database"}, "ground_state": {"method": "r²SCAN", "program": "our DFT code", "energy_above_hull_meV_per_atom": 43, "magnetic_order": "antiferromagnetic"}, "notes_on_the_results": {"notes": ["The remaining notes are on the crystal's structure and ground state.", "The ground state leaves out spin–orbit coupling, which is strong on Ru, and can change or remove the moments, and with them the order and any gap."]}, "run_times": {"this_property": ["Our DFT code, r²SCAN single point with Bader charges (8 atoms, 810 k-points, spin-polarised): 52 s on 4 vCPUs (Intel Xeon)."]}}